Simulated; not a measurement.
{"formula": "Li2Ti2CoIrGe2", "space_group": "P-4m2", "property": "refractive index and optical absorption", "method": {"name": "r²SCAN by independent particles, moved to HSE06's gap, without excitons, local fields, phonons or spin–orbit coupling", "program": "dft", "known_error": "In our tests on 54 crystals with direct gaps over 1.2 eV, it missed the refractive index measured below the gap by 3% on average, while Abbe numbers were about a quarter too high, and absorption near the edge was often only half the measured."}, "notes": ["If p, d or f levels of Ir form a band edge, spin–orbit coupling mixes them, which can brighten a weak or forbidden transition, though not one that parity forbids, and can shrink the spread between polarisations.", "The onsets share the error of HSE06's gap. In our tests on eight compounds of Cr, Fe, Co or Ni without moments, HSE06's gap was always wider than the measured one, by 0.5 to 2.3 eV, about as much as it lay above plain r²SCAN's.", "Coordinates of k are in the reciprocal axes of the conventional cell.", "The remaining notes are on the crystal's structure and ground state.", "r²SCAN puts the magnetic metals Cr, Fe and Co too low in energy beside many of their compounds, so one that has been made can seem unstable, most of all where that element is among its competing phases.", "In an intermetallic compound, boride, carbide or silicide of a transition metal, the gap in r²SCAN can be too wide as well as too narrow."], "caution": "Some of these results are doubtful; see the notes after them.", "structure": {"cell": {"a": 4.172, "c": 5.958}, "sites": [["Li", "1a", 0, 0, 0], ["Li", "1c", 0.5, 0.5, 0.5], ["Ti", "2g", 0, 0.5, 0.2393], ["Co", "1b", 0.5, 0.5, 0], ["Ir", "1d", 0, 0, 0.5], ["Ge", "2g", 0, 0.5, 0.7622]], "relaxed_in": "r²SCAN", "starting_structure": "a calculated one from the Open Quantum Materials Database"}, "values": {"refractive_index_at_long_wavelengths": 4.12, "electronic_permittivity": 17.0, "refractive_index_at_589_nm": 5.67, "refractive_index_at_589_nm_by_polarisation": {"across c": 5.67, "along c": 5.68}, "birefringence_at_long_wavelengths": 0.033, "birefringence_at_589_nm": 0.009, "abbe_number": null, "onset_of_direct_absorption_at_1_per_μm_eV": 2.05, "onset_above_band_gap_eV": 0.42, "onset_of_direct_absorption_at_10_per_μm_eV": 2.18, "direct_absorption_at_589_nm_per_μm": 3.3, "efficiency_of_an_ideal_solar_cell_0.5_μm_thick_by_direct_absorption_percent": 16.2}, "ground_state": {"method": "r²SCAN", "program": "dft", "energy_above_hull_meV_per_atom": 7, "magnetic_order": "none"}, "notes_on_the_results": {"notes": ["Every transition is moved up by 0.46 eV, which makes the least direct gap 2.04 eV, as in HSE06. The band gap in HSE06 is 1.62 eV, and without phonons nothing is absorbed between the two.", "The transition across r²SCAN's least direct gap, at a point near k = (0.26, 0.26, 0), is weak: its Kane energy 2|p|²/m is 0.32 eV, as a mean over polarisations (0.48 across c and 0.00 along c). The first transition at that point whose mean Kane energy is 1 eV or more lies 0.69 eV higher.", "Some polarisation reaches 1 per μm at 2.04 eV, and at 2.12 eV all of them do, a spread of 0.08 eV. By axis, it is first reached at 2.04 eV across c and 2.12 eV along c.", "Up to 9 eV, the mean ε₂, smoothed by 0.1 eV, has peaks of 34 at 2.9 eV and 22 at 4.3 eV.", "Light of 589 nm lies above the direct gap, so the index there is the real part of a complex one, which we haven't tested and which can change fast with the wavelength. The mean index rises by 0.8439 from 656 to 486 nm, for an Abbe number of 5.6, which doesn't count, since the crystal absorbs at or near those wavelengths.", "Sunlight (AM1.5G) offers 24.8 mA/cm² above the band gap of 1.62 eV, of which a film 500 nm thick on a mirror, with no reflection at its front, absorbs 13.5 by direct transitions. With only the radiative loss of a perfect absorber with that gap, a film's efficiency would be 16.2%. With so indirect a gap a real film also absorbs with a phonon's help, as silicon does, and could be far more efficient."]}, "run_times": {"this_property": ["HSE06 single point with band energies (8 atoms, 245 k-points, bands at 8 k-points): 13 s on 16 vCPUs (AMD EPYC).", "r²SCAN single point with independent-particle optics (8 atoms, 150 k-points, 75-point k-mesh for the optics, 90 bands, k·p interpolation between the k-points): 43 s on 4 vCPUs (Intel Xeon).", "r²SCAN single point with independent-particle optics (8 atoms, 150 k-points, 1 k-point for the optics, 32 empty bands): 18 s on 4 vCPUs (Intel Xeon).", "Together these used 7.5 vCPU-minutes."]}}